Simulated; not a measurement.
{"reaction": "SeH(SMe) → SeH + SMe", "what": "Loss of SMe from hydrido(methanethiolato)selenium as a radical, in the gas", "ligands": {"SMe": "methanethiolato"}, "about": "Each species is calculated as one uncharged molecule in vacuum, in its lowest form found, whatever its form in a real solid, liquid or vapour. Molecules are chosen to fill series, and some have never been made.", "series": ["Loss of SMe from MH(SMe) as a radical, in the gas", "Loss of X from SeHX as a radical, in the gas", "Loss of SMe from Se(SMe)Z as a radical, in the gas"], "method": {"program": "The DFT code, in Gaussian basis sets, with all electrons and scalar relativity (X2C).", "structures": "Shapes, conformers and spins were searched with the learned potential OrbMol-v2. The lowest few of each spin were then relaxed in PBE0-D3(BJ), which also gave the harmonic vibrations. That used x2c-TZVPPall on C and H, and the energies' basis on other atoms.", "energies": "Single points on those structures, each with a search for lower electronic states, in x2c-TZVPPall (quadruple zeta from K on) with added diffuse functions, and with no counterpoise correction. Open shells are unrestricted, and so is a singlet where that lowers it. Each species has the spin that is lowest in ωB97M-V, which is the main method. ωB97M(2) is a double hybrid.", "CCSD(T)": "On restricted Hartree–Fock orbitals, in x2c-TZVPPall, plus MP2's change on going to x2c-QZVPPall with added diffuse functions. Hf to Hg instead have cc-pwCVTZ-PP and cc-pwCVQZ-PP, with core potentials. The valence is correlated, with any shells just under it, and the rest is frozen. It isn't extrapolated to a complete basis.", "thermal_terms": "An ideal gas at 1 bar, of rigid rotors with PBE0-D3(BJ)'s unscaled harmonic vibrations. The entropy of modes under about 100 cm⁻¹ is damped by Grimme's formula. Only one conformer counts, so entropies and free energies of floppy molecules are rough. All the methods share these terms, and the spin–orbit shift.", "charges_and_bond_orders": "Intrinsic charges and spin populations come from the DFT code's own form of intrinsic atomic orbitals, and bond orders are Wiberg–Mayer indices in similar orbitals.", "spin_orbit_coupling": "Only degenerate radicals' first-order lowering is counted, from their PBE0 orbitals, or for a free atom from the DFT code's built-in PBE atom."}, "check_against_measurements": "This reaction counts as unchecked, as the check had too few cases like it. On 36 measured main-group bond enthalpies (nearly all to H, halogens or alkyls, and none of them to Ga or In), ωB97M-V is off by a mean of 10 kJ/mol (3.1%), and passes the marks that were set beforehand.", "check_of_the_search": "Of 139 random reactions that were searched again, with 2.5 times the effort and other random starts, 0 of 263 species and 2 of 32 saddles came out over 4 kJ/mol lower. The largest fall in a barrier was 41 kJ/mol (13%). The reaction enthalpies moved by a mean of 0.1 kJ/mol (0.04%). That leaves out 1 whose repeat hadn't ended.", "products_less_reactants": {"enthalpy_at_298_K_kJ_per_mol": {"ωB97M-V": 225.9, "PBE0-D3(BJ)": 233.0, "r²SCAN-D4": 227.3, "ωB97M(2)": 232.7, "CCSD(T)": 226.5}, "agreement": "The 5 values agree on its sign. They span 7 kJ/mol, or 3% of ωB97M-V's.", "its_parts_kJ_per_mol": {"ωB97M-V electronic energy": 248.9, "spin–orbit shift": -12.8, "PBE0-D3(BJ) zero-point energy": -14.7, "heating to 298 K": 4.5}, "PBE0-D3(BJ)_entropy_at_298_K_J_per_mol_K": 135, "ωB97M-V_Gibbs_energy_at_1_bar_kJ_per_mol": {"298 K": 186, "500 K": 158, "700 K": 131}, "D3(BJ)_dispersion's_part_of_PBE0's_value_kJ_per_mol": 7.1}, "the_broken_bond_in_PBE0-D3(BJ)": {"ligand": "SMe", "distances_Å": {"Se–S": 2.18}, "bond_order": 1.02, "relaxed_force_constant_N_per_m": 236, "ligand's_intrinsic_charge_e": -0.03, "ligand's_Bader_charge_e": -0.09, "electronic_energy_to_part_the_unrelaxed_fragments_kJ_per_mol": 256, "their_relaxation_afterwards_kJ_per_mol": {"the rest": 0, "the ligand": -1}}, "ceilings_on_the_rate": {"method": "A rough ceiling, as no path was searched: the equilibrium constant, times the rate at which the two products would rejoin if every collision of hard spheres 5 Å across did so, and at most kT/h. A barrier to rejoining, a change of spin or the need to line up makes the real rate lower, perhaps by powers of ten. It's the forward rate alone, in the high-pressure limit, so a small molecule at a reactor's pressure can be far slower, and a surface far faster. The rates aren't checked against measurements, and an error of 10 kJ/mol changes one 8-fold at 300 °C. The methods share their entropies, whose error can be tenfold too, and isn't in the spread.", "200 °C": {"log10_of_the_rate_per_s": {"ωB97M-V": -8.0, "PBE0-D3(BJ)": -8.8, "r²SCAN-D4": -8.2, "ωB97M(2)": -8.8, "CCSD(T)": -8.1}, "spread_across_methods_in_powers_of_ten": 0.8, "in_ωB97M-V": {"set_by": "the products' parting", "ΔH_kJ_per_mol": 226, "log10_of_the_prefactor_of_exp(−ΔH/RT)_per_s": 17.0}}, "300 °C": {"log10_of_the_rate_per_s": {"ωB97M-V": -3.7, "PBE0-D3(BJ)": -4.3, "r²SCAN-D4": -3.8, "ωB97M(2)": -4.3, "CCSD(T)": -3.7}, "spread_across_methods_in_powers_of_ten": 0.7, "in_ωB97M-V": {"set_by": "the products' parting", "ΔH_kJ_per_mol": 226, "log10_of_the_prefactor_of_exp(−ΔH/RT)_per_s": 16.9}}, "400 °C": {"log10_of_the_rate_per_s": {"ωB97M-V": -0.7, "PBE0-D3(BJ)": -1.2, "r²SCAN-D4": -0.8, "ωB97M(2)": -1.2, "CCSD(T)": -0.7}, "spread_across_methods_in_powers_of_ten": 0.6, "in_ωB97M-V": {"set_by": "the products' parting", "ΔH_kJ_per_mol": 226, "log10_of_the_prefactor_of_exp(−ΔH/RT)_per_s": 16.8}}}, "species": [{"species": "SeH(SMe)", "name": "hydrido(methanethiolato)selenium", "formula": "CH4SSe", "spin": "singlet", "starts_relaxed": {"by the learned potential": 32, "by DFT, until clearly higher": 3}, "in_PBE0-D3(BJ)": {"bonds_to_the_centre": [{"ligand": "H", "count": 1, "distances_Å": {"Se–H": 1.474}, "bond_order": 0.96, "relaxed_force_constant_N_per_m": 326, "ligand's_intrinsic_charge_e": 0.07}, {"ligand": "SMe", "count": 1, "distances_Å": {"Se–S": 2.18}, "bond_order": 1.02, "relaxed_force_constant_N_per_m": 236, "ligand's_intrinsic_charge_e": -0.03}], "angles_degrees": {"H–Se–S": [97]}, "centre's_charge_e": {"intrinsic": -0.04, "Bader": 0.19}, "dipole_moment_D": 1.59, "highest_filled_level_eV": -6.92, "orbital_gap_eV": 5.78, "zero_point_energy_kJ_per_mol": 122.6, "entropy_at_298_K_J_per_mol_K": 314, "strongest_harmonic_infrared_bands_[cm⁻¹,km/mol]": [[969, 10], [1449, 10], [1470, 10], [2366, 21], [3054, 15]], "atoms_Å": "Se 0.000 0.000 0.000; H -0.900 -0.800 0.851; C -0.295 -1.868 -2.489; S -1.031 -0.332 -1.892; H -0.551 -2.703 -1.841; H 0.786 -1.773 -2.577; H -0.723 -2.036 -3.480"}}, {"species": "SeH", "name": "selenium monohydride", "formula": "HSe", "spin": "doublet", "⟨S²⟩_in_ωB97M-V": 0.753, "starts_relaxed": {"by the learned potential": 8, "by DFT, until clearly higher": 1}, "in_PBE0-D3(BJ)": {"bonds_to_the_centre": [{"ligand": "H", "count": 1, "distances_Å": {"Se–H": 1.468}, "bond_order": 0.99, "relaxed_force_constant_N_per_m": 346, "ligand's_intrinsic_charge_e": 0.09}], "centre's_charge_e": {"intrinsic": -0.09, "Bader": 0.09}, "centre's_intrinsic_spin_population": 1.02, "dipole_moment_D": 0.48, "highest_filled_level_eV": -6.99, "orbital_gap_eV": 2.6, "zero_point_energy_kJ_per_mol": 14.5, "entropy_at_298_K_J_per_mol_K": 205, "strongest_harmonic_infrared_bands_[cm⁻¹,km/mol]": [[2429, 10]], "atoms_Å": "Se 0.000 0.000 0.000; H -0.220 0.365 1.405"}}, {"species": "SMe", "name": "methanethiyl radical", "formula": "CH3S", "smiles": "C[S]", "spin": "doublet", "⟨S²⟩_in_ωB97M-V": 0.753}], "run_times": ["search over shapes, conformers and spins, with the learned potential OrbMol-v2, 3 runs (2 to 7 atoms): 11 to 26 s each on 4 vCPUs (AMD EPYC, Intel Xeon).", "PBE0-D3(BJ) relaxations and vibrations, in the DFT code, 3 runs (2 to 7 atoms): 8 to 117 s each on 4 vCPUs (AMD EPYC).", "single points in four functionals, with PBE0's charges and bond orders, in the DFT code, 3 runs (2 to 7 atoms): 10 to 51 s each on 4 vCPUs (AMD EPYC).", "CCSD(T) in a triple-zeta basis, and MP2 in a quadruple-zeta one, in the DFT code (7 atoms): 20 s on 8 vCPUs (AMD EPYC).", "CCSD(T) in a triple-zeta basis, and MP2 in a quadruple-zeta one, in the DFT code, 2 runs (2 to 5 atoms): 4 to 15 s each on 4 vCPUs (AMD EPYC).", "PBE0-D3(BJ) single points of the two unrelaxed fragments, in the DFT code (5 atoms): 5 s on 4 vCPUs (AMD EPYC)."]}